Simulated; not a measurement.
{"formula": "La3YTe6", "space_group": "P2_1/c", "property": "Bader charges", "method": {"name": "r²SCAN+rVV10, with Bader's analysis of the density", "program": "our DFT code", "known_error": "In our tests on over 100 crystals, our DFT code's and VASP's mean charges of an element differed by 0.01 e in the median, and by about 0.3 e at most, in perchlorates, where our DFT code's match a calculation with all the electrons."}, "notes": ["Sites are numbered by element in the order of the structure's list, and are given only where an element's atoms differ by 0.05 e or more.", "A Bader charge is not an oxidation state: in a salt it's usually smaller, and in an alloy it also counts how the atoms share the space.", "Our own script averages the atoms' charges, and gives any maximum of the density on a bond between two like atoms of a non-metal or metalloid to those atoms.", "The values leave out spin–orbit coupling.", "The remaining notes are on the crystal's structure and ground state.", "The gap in r²SCAN+rVV10 is typically 20 to 30% too narrow, by our tests.", "With spin–orbit coupling a gap in r²SCAN+rVV10 is usually too narrow, so it needn't be nearer the real one than the gap without."], "caution": "The crystal's structure or ground state is in some doubt; see the notes after the results.", "values": {"mean_charges_e": {"La": 1.75, "Y": 1.85, "Te": -1.18}, "charges_of_unlike_sites_e": {"La1": 1.71, "La2": 1.77}, "mean_basin_volumes_Å3": {"La": 23.9, "Y": 16.0, "Te": 45.0}}, "structure": {"cell": {"a": 7.491, "b": 8.429, "c": 13.425, "beta": 122.39}, "sites": [["La", "2a", 0, 0, 0], ["La", "4e", 0.3047, 0.1149, 0.7552], ["Y", "2d", 0.5, 0, 0.5], ["Te", "4e", 0.0963, 0.0545, 0.2582], ["Te", "4e", 0.2446, 0.6731, 0.0783], ["Te", "4e", 0.4195, 0.1821, 0.075]], "relaxed_in": "r²SCAN+rVV10", "starting_structure": "a calculated one from the Alexandria database"}, "ground_state": {"method": "r²SCAN+rVV10", "program": "our DFT code", "energy_above_hull_meV_per_atom": 70, "magnetic_order": "none"}, "notes_on_the_results": {"notes": ["The remaining notes are on the crystal's structure and ground state.", "The crystal lies 70 meV per atom above another structure of this formula, one built by analogy with a form of La₃LuSe₆, in space group Pnnm.", "The ground state's band edges weren't searched for again with spin–orbit coupling, so its gap with that may be too wide."]}, "run_times": {"this_property": ["Our DFT code, r²SCAN+rVV10 single point with Bader charges (20 atoms, 60 k-points): 23 s on 16 vCPUs (AMD EPYC)."]}}